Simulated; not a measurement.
{"formula": "ScNi2B", "space_group": "P6_222", "property": "orbital make-up of the electronic states", "method": {"name": "r²SCAN, with Löwdin's projections of the states", "program": "our DFT code", "known_error": "In our tests on 61 crystals, our DFT code and VASP agreed within 0.05 eV on a centre and 1 point on a share nine times in ten, but another choice of orbitals often changes a share by 10 to 60% of itself, and typically moves a centre by 0.1 eV, or by 0.3 for an early metal's d and 0.7 for a metal's p."}, "notes": ["Our DFT code projects the states on free atoms' orbitals, made orthogonal by Löwdin's method, and our own script averages over energy, so counts and shares are approximate.", "A shell's centre is the mean energy of the middle 80% of its filled states, over all its element's atoms, and its marks are the means around their 10% and 90% points. Its count includes its share of the bonds, so a formally empty shell has one too.", "Energies are from the Fermi level, and states are counted down to −12 eV, or −17 for Sc 3d and B 2p. A shell may have gaps between its marks, so its centre is a mean and needn't be a level. Weight in a distant band can pull a mark far out, and the centre too.", "Densities of states are of both spins, and are converged to about 5%, except beside narrow peaks and in dips. Those at the Fermi level are averaged over about 0.1 eV, so beside a steep edge they take in its tail.", "The rest of the states lies in shells that aren't named, such as most elements' outer s, or in no orbital, as between the atoms. Most metals' empty p shells aren't projected on, so their neighbours' counts and shares take in part of that weight.", "The d shell of Sc is wide enough to take in part of the neighbours' states, so its weight in the filled states and at the Fermi level can be too high."], "caution": "The crystal's structure or ground state is in some doubt; see the notes after the results.", "values": {"filled_shells": {"Sc 3d": {"electrons_per_atom": 1.8, "centre_eV": -2.49, "lower_mark_eV": -5.9, "upper_mark_eV": -0.5}, "Ni 3d": {"electrons_per_atom": 8.8, "centre_eV": -2.43, "lower_mark_eV": -4.2, "upper_mark_eV": -1.2}, "B 2p": {"electrons_per_atom": 2.8, "centre_eV": -3.87, "lower_mark_eV": -5.6, "upper_mark_eV": -1.0}}, "states_at_the_fermi_level_per_eV_per_atom": 0.19, "mean_states_per_eV_per_atom_in_ranges_from_the_fermi_level": {"−1.5 to 0 eV": 0.77, "−0.3 to 0 eV": 0.38, "0 to 0.3 eV": 0.15, "0 to 1.5 eV": 0.5}, "shares_at_the_fermi_level_percent": {"Sc 3d": 39, "Ni 3d": 34, "B 2p": 14, "the rest": 13}, "states_at_the_fermi_level_per_eV_per_atom_of_its_element": {"Sc 3d": 0.29, "Ni 3d": 0.13, "B 2p": 0.1}}, "structure": {"cell": {"a": 4.847, "c": 7.1}, "sites": [["Sc", "3c", 0.5, 0, 0], ["Ni", "6i", 0.1428, 0.2856, 0], ["B", "3d", 0.5, 0, 0.5]], "relaxed_in": "r²SCAN", "starting_structure": "a calculated one from the Alexandria database"}, "ground_state": {"method": "r²SCAN", "program": "our DFT code", "energy_above_hull_meV_per_atom": 32, "magnetic_order": "none"}, "notes_on_the_results": {"notes": ["Within 1.5 eV of the Fermi level the density of states, per eV and atom and averaged over about 0.1 eV, is highest (2.16) at the lower end of that range. Within 1.5 eV of the Fermi level it is lowest (0.13) at +0.10 eV.", "The remaining notes are on the crystal's structure and ground state.", "The ground state's bands, in r²SCAN, touch or overlap only slightly, and that functional can close a real gap."]}, "run_times": {"this_property": ["Our DFT code, r²SCAN single point with density of states (12 atoms, 405 k-points, 2,560-point k-mesh for the density of states): 32 s on 16 vCPUs (AMD EPYC)."]}}